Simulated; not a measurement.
{"title": "the first reaction of H• near the Ge–Ge back bond of (*Ge)₂(*GeH)GeH, on Ge(100)-(2×1), with one H on each dimer atom", "sort": "an etchant's first reaction at a bond", "process": "chemical etching, by neutral molecules or atoms in a vacuum, with no ions, light or solvent", "equation": "the surface + H(g) → H (on its neighbour Ge42), with the surface's Ge37–Ge42 parted", "notation": "A star marks an atom that is bound to the rest of the solid, a dot a dangling bond, and (g) one molecule or atom in the gas.", "surface": "Ge(100)-(2×1), with one H on each dimer atom.", "molecules": ["H, hydrogen atom"], "method": {"slab": "The slab was cut from the bulk crystal, with 7 atomic layers and an H-capped back. The lowest 2 layers and their H are held. For this record DFT relaxed all but the 32 held atoms of the slab's 80 (Ge₅₆H₂₄), in a periodic cell of 11.31 by 11.31 Å at 90° (1.28 nm²) that is 25 Å high.", "dft": "Plane-wave PAW DFT, with a cutoff of 510 eV (around which the plane waves fade out), a 2×2 mesh of k-points shifted from Γ by 0.5 and 0.5 of a step, Gaussian smearing of 0.01 eV and a dipole correction. Each gas is one molecule in a box, at the same cutoff. Structures were converged on r²SCAN+rVV10's own forces, to 0.03 eV/Å unless a doubt says otherwise, by our optimiser, in which a learned potential only chooses the next point. Each energy is then a single point with a search for lower electronic states, magnetic ones included. The values in HSE06-D3(BJ), rev-vdW-DF2 and RPBE are such single points on r²SCAN+rVV10's structures, and not those methods' own minima or saddles. RPBE has no dispersion term, so can put a state that dispersion binds, as it does a large adsorbed molecule, far too high.", "search": "Paths were searched with the potential PET-MAD (PET-MAD-S 1.6, learned from r²SCAN without spin), with D3(BJ) added. From 3 choices of reacting atoms it relaxed 80 poses with the bonds half made, tried to climb from 4 of them to saddles, and drove the bonds from 10 other starts, and found 5 paths, repeats included. The choices were of these sorts: at the reacting atom; at its neighbour. One of the lowest paths was then tried in DFT. A lower path, or another reaction altogether, may exist. Any barrier between the gas and the path's start wasn't searched for in DFT. Beside those counts, a second search from 23 new starts, with another learned potential, offered DFT no further path. Paths that begin after some other reaction were refused.", "clusters": "A value “on a cluster” is the slab's in HSE06-D3(BJ), plus the named method's less HSE06-D3(BJ)'s on H19Ge10, which is cut from each structure around the reacting atoms, with H on its 14 cut bonds. A gas is its own cluster. Those runs are the DFT code's, all-electron and scalar-relativistic, with the functionals in x2c-TZVPPall with added diffuse functions, and with no counterpoise correction. Whatever the cluster leaves out, such as most of a molecule's binding by dispersion, stays the hybrid's. As a test of the cut, the change from r²SCAN+rVV10 to HSE06-D3(BJ) in the reaction energy differs by 0.01 eV between cluster and slab, or 1% of that value.", "zero_point_terms": "They are harmonic, from the vibrations of 8 atoms at and around the reacting bonds, with all the others held.", "warnings": "The optimiser's points go through the program's interface for dynamics, which can warn of a trajectory's energy whenever the search jumps to an unrelated structure. A real change of electronic state at a given structure shows against its single point, and is then listed as a doubt."}, "known_errors": ["For five abstractions of H from silanes and germane by H or Br atoms in the gas, whose measured activation energies are 0.03 to 0.22 eV, r²SCAN+rVV10 and HSE06-D3(BJ) gave no barrier, and CCSD(T) on r²SCAN+rVV10's paths was 67% too low, so all missed our mark. The highest step of one atom's removal didn't predict the measured activation energies of eight whole etches of Si and SiO₂, and missed our mark. Three of those, all by halogens or their atoms, had a stage for which no path to a stable product was found, and the other five were off by 0.8 eV on average (about 80%).", "In a random 44 steps with a whole barrier, a harder search from another seed moved that by a mean 0.04 eV (3%), and lowered no highest saddle by over 0.05 eV, but in two it found only a barrier 0.3 or 0.5 eV (5 or 48%) higher. Of eight with a partial or stray path, it lowered one by 1.05 eV (75% of those barriers' mean). Of 11 with no barrier, it gave a saddle in one. ", "Energies are electronic ones, extrapolated to no smearing, with no zero-point, thermal or entropy terms and no spin–orbit coupling. They hold for this slab and coverage, and the slab's size wasn't varied for this case.", "Only this bond was searched, so the etchant may react more easily at another. "], "doubts": ["Semilocal DFT spreads an unpaired electron too widely, which usually lowers a radical's barriers, and can remove them.", "Some of these results are doubtful; see the notes after them."], "reacting_bonds": {"mechanism_searched": "A search for the cleavage of just this bond found no path from the whole etchant and surface. So this one asked only for the radical's binding to either of its atoms, and the equation tells what followed. A further try then did find a path for that cleavage, which has a record of its own.", "how_the_search_began": "at its neighbour", "bonds_to_form": ["Ge42–H81"]}, "outcome": "No barrier was found along this path. DFT followed it downhill to the reacted state. It starts 0.09 eV below the reactants apart, with the gas's nearest atom 2.4 Å from one of the surface's.", "values": [{"quantity": "barrier from the path's start to its end", "definition": "No saddle was found, in r²SCAN+rVV10. The other methods didn't test that.", "eV": {"r²SCAN+rVV10": 0.0}}, {"quantity": "reaction energy", "definition": "The energy of the path's end less that of the reactants apart. It's negative where the step releases energy. The product is the minimum in which this path ends, and may not be the lowest.", "eV": {"r²SCAN+rVV10": -1.04, "HSE06-D3(BJ)": -0.94, "rev-vdW-DF2": -1.16, "RPBE": -0.95, "ωB97M-V on a cluster": -1.01}, "agreement": "The slab's 3 methods with dispersion agree on the sign, and span 0.22 eV, or 21% of r²SCAN+rVV10's value. RPBE, without dispersion, has the same sign as r²SCAN+rVV10.", "zero_point_term_to_add_eV": {"r²SCAN+rVV10": 0.18}}], "states": {"about": "All of these are r²SCAN+rVV10's, unless a key names another method. An atom's number is its place in the cell, and a bonded neighbour is any atom within about 1.3 times the sum of the covalent radii, which at a saddle can be a mere contact. Energies count from the surface before the step, with any arriving gas far away. Stiff vibrations are the harmonic ones above 1300 cm⁻¹, of the atoms around the reacting bonds alone. Bader's charges are left out where their basins were doubtful, and on a slab with covalent bonds between like atoms, where their signs can mislead. Löwdin's are on another scale, and are too positive by the electrons that their orbitals miss, as their mean shows. Atoms' moments are Hirshfeld's. A slab's gap and edges are those of the whole thin slab at its k-points, surface states and underside included, so they aren't the material's own. Those points omit Γ, so they can overstate even the slab's gap, and serve only to compare states. The dipole is the whole cell's, and is positive where its positive end is on top.", "in_order": [{"state": "the surface before the step", "is": "a minimum", "stiff_vibrations_per_cm": [2050, 2055], "bonded_neighbours_Å": {"Ge42": "Ge37 2.44, Ge50 2.45, Ge49 2.45, Ge34 2.48"}, "loewdin_charges_e": {"Ge42": 0.01, "mean of all atoms": 0.03}, "gap_eV": {"r²SCAN+rVV10": 1.39, "HSE06-D3(BJ)": 1.79}, "band_edges_from_the_vacuum_eV": {"r²SCAN+rVV10": {"highest_filled": -4.93, "lowest_empty": -3.54}, "HSE06-D3(BJ)": {"highest_filled": -5.11, "lowest_empty": -3.32}}, "dipole_e_Å": -0.01}, {"state": "the arriving gas", "is": "an atom of H", "bonded_neighbours_Å": {"H81": "none"}, "loewdin_charges_e": {"H81": 0.0, "mean of all atoms": 0.0}, "moments_muB": {"molecule": 1.0, "H81": 1.0}}, {"state": "the path's start", "is": "no minimum, but the point from which DFT's free relaxation began, as the potential's search placed it", "energy_eV": -0.09, "lengths_Å": {"Ge42–H81": 3.69}}, {"state": "the path's end", "is": "a minimum", "energy_eV": -1.04, "lengths_Å": {"Ge42–H81": 1.56}, "stiff_vibrations_per_cm": [1932, 2033, 2036], "bonded_neighbours_Å": {"Ge42": "H81 1.56, Ge50 2.46, Ge49 2.46, Ge34 2.50", "H81": "Ge42 1.56"}, "loewdin_charges_e": {"Ge42": 0.07, "H81": -0.04, "mean of all atoms": 0.03}, "moments_muB": {"cell": 1.0, "Ge37": 0.43}, "gap_eV": {"r²SCAN+rVV10": 0.62, "HSE06-D3(BJ)": 0.91}, "dipole_e_Å": -0.06, "other_bonds_since_the_reactants": "Ge37–Ge42 parted"}]}, "structures": {"about": "Positions in Å of the reacting groups and the atoms that hold them, with the vacuum along +z. The minima and saddles are r²SCAN+rVV10's. The slab is periodic in its plane, so two bonded atoms may be printed a cell apart.", "the path's start": "Ge34 5.66 8.49 12.71; Ge37 8.48 5.66 12.44; Ge42 7.15 6.99 14.00; Ge49 6.19 5.13 15.25; Ge50 9.01 7.96 15.26; H81 6.39 7.81 17.52", "the path's end": "Ge34 5.67 8.47 12.74; Ge37 8.49 5.65 12.44; Ge42 6.77 7.37 14.70; Ge49 6.17 5.07 15.33; Ge50 9.07 7.98 15.33; H81 5.98 8.16 15.80"}, "notes_on_the_results": {"doubts": ["By the path's end, Ge37–Ge42 parted too. The search didn't ask for that, and the energies include it."]}, "run_times": ["search for the step's paths with the learned potential PET-MAD and D3(BJ), 2 runs (81 atoms): 949 to 2,055 s each on 16 vCPUs (AMD EPYC).", "starts for a second search with the learned potential PET-MAD and D3(BJ), 2 runs (81 atoms): 125 to 137 s each on 8 vCPUs (AMD EPYC).", "searches for saddles and their ends with a learned potential, and not DFT, 2 runs (81 atoms): 41 to 78 s each on one shared H100.", "single points on a second search's paths with the learned potential PET-MAD and D3(BJ) (81 atoms): 29 s on 4 vCPUs (Intel Xeon).", "r²SCAN+rVV10 relaxation, with the learned potential PET-MAD choosing the steps, 8 runs (80 to 81 atoms): 68 to 1,125 s each on 16 vCPUs (AMD EPYC, Intel Xeon).", "r²SCAN+rVV10 single point, with a search for lower electronic states, 12 runs (80 to 81 atoms): 203 to 656 s each on 16 vCPUs (AMD EPYC, Intel Xeon, Intel Xeon 6975P-C).", "r²SCAN+rVV10 relaxation of a molecule in the DFT code, with the learned potential PET-MAD choosing the steps (1 atoms): 36 s on 8 vCPUs (AMD EPYC).", "r²SCAN+rVV10 single point of a molecule in the DFT code, with a search for lower electronic states (1 atoms): 39 s on 8 vCPUs (AMD EPYC).", "r²SCAN+rVV10 search for saddles and their ends in the DFT code, with the learned potential PET-MAD choosing the steps, 2 runs (81 atoms): 592 to 1,453 s each on 16 vCPUs (AMD EPYC, Intel Xeon).", "search for the lowest product with the learned potential PET-MAD and D3(BJ) (81 atoms): 183 s on 16 vCPUs (AMD EPYC).", "rev-vdW-DF2 single point of a molecule in the DFT code, with a search for lower electronic states (1 atoms): 11 s on 8 vCPUs (AMD EPYC).", "RPBE single point of a molecule in the DFT code, with a search for lower electronic states (1 atoms): 8 s on 8 vCPUs (AMD EPYC).", "HSE06-D3(BJ) single point of a molecule in the DFT code, with a search for lower electronic states (1 atoms): 8 s on 8 vCPUs (AMD EPYC).", "rev-vdW-DF2 single point, with a search for lower electronic states, 4 runs (80 to 81 atoms): 99 to 246 s each on 16 vCPUs (AMD EPYC, Intel Xeon).", "RPBE single point, with a search for lower electronic states, 4 runs (80 to 81 atoms): 85 to 291 s each on 16 vCPUs (AMD EPYC, Intel Xeon).", "HSE06-D3(BJ) single point, with a search for lower electronic states, 4 runs (80 to 81 atoms): 21 to 26 s each on one H100.", "r²SCAN+rVV10 force constants by finite differences in the DFT code, 5 runs (80 to 81 atoms): 479 to 2,311 s each on 16 vCPUs (AMD EPYC, Intel Xeon).", "r²SCAN+rVV10 force constants by finite differences in the DFT code (1 atoms): 29 s on 8 vCPUs (AMD EPYC).", "single points of a molecule or a capped cluster in HSE06-D3(BJ), ωB97M-V, r²SCAN+rVV10, in a triple-zeta basis, in the DFT code, 2 runs (28 to 29 atoms): 49 to 57 s each on 16 vCPUs (AMD EPYC).", "single points of a molecule or a capped cluster in HSE06-D3(BJ), ωB97M-V, r²SCAN+rVV10, in a triple-zeta basis, in the DFT code, 3 runs (1 to 26 atoms): 4 to 140 s each on 8 vCPUs (AMD EPYC, Intel Xeon).", "search for open lines to the bond with the learned potential PET-MAD and D3(BJ) (81 atoms): 215 s on 16 vCPUs (AMD EPYC).", "r²SCAN+rVV10 search for a direct attack in the DFT code, with the learned potential PET-MAD choosing the steps, 5 runs (81 atoms): 686 to 2,499 s each on 16 vCPUs (AMD EPYC, Intel Xeon).", "first guesses at the step's saddles with the learned potential PET-MAD and D3(BJ) (81 atoms): 123 s on 16 vCPUs (Intel Xeon).", "relaxations with a learned potential, and not DFT (81 atoms): 24 s on one shared H100.", "checks of the proposed structures with the learned potential PET-MAD and D3(BJ) (81 atoms): 21 s on 8 vCPUs (AMD EPYC).", "search for an intact product with the learned potential PET-MAD and D3(BJ) (81 atoms): 315 s on 16 vCPUs (AMD EPYC)."]}